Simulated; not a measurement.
{"formula": "SrHI3O9", "space_group": "P2_1/c", "property": "the gap in a hybrid that is tuned to an exact condition in this crystal", "method": {"name": "an optimally tuned hybrid, starting from the crystal as relaxed in r²SCAN", "program": "Our DFT code; Quantum ESPRESSO 7.5 and the patched development version 8.0dev_s227 for the tuning; Wannier90 4.0.3", "run_in": "an optimally tuned hybrid with spin–orbit coupling", "in_general": "It is a PBE-based variant of Wing et al.'s hybrid (arXiv:2012.03278). Exact exchange has a share 1/ε∞ at long range. At short range it is tuned until removing an electron from a valence Wannier function costs its level's depth. Elements beyond Ni bring spin–orbit coupling. On 16 simple solids' measured cells, ours missed measured gaps by 0.13 eV on average, 0.4 at worst, allowing for omitted zero-point motion. Quantum ESPRESSO gives the energies, Wannier90 the function, pydefect the images' term and our DFT code the bands. Our own scripts find the share and the function's level and spread, and take spin–orbit coupling and off-mesh edges from a simpler hybrid.", "caveats": ["With r²SCAN's permittivity in place of a hybrid's, this version's gaps lay 0.1 eV under the published method's on average in 16 solids, and 0.3 eV under at most."]}, "notes": ["The crystal as relaxed in r²SCAN was calculated, with no atom moved, in a hybrid based on PBE whose share of exact exchange changes smoothly with the distance between electrons, from one value to another, and is half-way at 1.3 Å. That distance, set by a range parameter of 0.2 per bohr, is held fixed. Quantum ESPRESSO and Wannier90 tuned the share, and our DFT code gave the bands.", "The share at short range was tuned on a Wannier function of the topmost isolated valence bands (27 per formula unit), the one whose mean level was highest in a first trial. Its centre is at O, and its spread is 0.93 Å²."], "structure": {"cell": {"a": 7.085, "b": 16.1, "c": 7.385, "beta": 93.13}, "sites": [["Sr", "4e", 0.2401, 0.0437, 0.376], ["H", "4e", 0.0545, 0.63, 0.8138], ["I", "4e", 0.1515, 0.2307, 0.0324], ["I", "4e", 0.2667, 0.5256, 0.3772], ["I", "4e", 0.3814, 0.6859, 0.8641], ["O", "4e", 0.1147, 0.5144, 0.1736], ["O", "4e", 0.1401, 0.1849, 0.259], ["O", "4e", 0.1528, 0.1628, 0.6152], ["O", "4e", 0.1764, 0.0547, 0.0191], ["O", "4e", 0.1785, 0.6114, 0.769], ["O", "4e", 0.2198, 0.7455, 0.4695], ["O", "4e", 0.4094, 0.2213, 0.0129], ["O", "4e", 0.4459, 0.615, 0.0454], ["O", "4e", 0.478, 0.0245, 0.8011]], "relaxed_in": "r²SCAN", "starting_structure": "a calculated one from the Open Quantum Materials Database"}, "values": {"band_gap_by_the_optimally_tuned_hybrid_in_eV": 5.53, "excess_of_the_least_direct_gap_over_the_band_gap_by_the_optimally_tuned_hybrid_in_eV": 0, "tuned_share_of_exact_exchange_at_short_range_in_%": 28.5, "spread_of_the_Wannier_function_that_it's_tuned_on_in_Å²": 0.93}, "notes_on_the_results": {"notes": ["At long range the share is 27.9%, the inverse of the electronic permittivity, which by perturbation theory in r²SCAN is 3.58, the mean of the principal values 3.30, 3.57 and 3.88.", "In exact theory, taking an electron out of the highest filled level costs just that level's depth. A solid's bands are too spread out to show whether a hybrid obeys this, so it is asked of the function. In a cell of 112 atoms, with 0.43 eV added for the hole's periodic images, taking the electron out cost 0.07 eV more than the depth at a share of 27%, and 0.11 eV less than the depth at a share of 31%. A straight line through those gives the tuned share, 28.5%. An error of a tenth in the images' term would move that by 1.0 points.", "Band gap in the tuned hybrid, with spin–orbit coupling: 5.53 eV, direct, at the zone-boundary point k = (0.5, 0, 0). Without the coupling the band gap is 5.59 eV. The change that the coupling makes was found on a coarser k-mesh. Here k is in the reciprocal axes of the conventional cell."]}, "run_times": {"this_calculation": ["Our DFT code, r²SCAN DFPT permittivity and Born charges with their ground state (56 atoms, 12 k-points, further k-points of its own for the field's response): 4.2 min on 16 vCPUs (Intel Xeon).", "pydefect, image-charge correction: 2 s on 4 vCPUs (Intel Xeon).", "Our DFT code, PBE-based global hybrid single point with band energies, 2 runs (56 atoms): 5.4 min (6 k-points, bands at 6 k-points) and 6.0 min (8 k-points, bands at 4 k-points) on 32 vCPUs (AMD EPYC).", "Our DFT code, range-separated hybrid single point, 2 runs (56 atoms): 2.8 min (6 k-points) and 3.0 min (8 k-points) on 32 vCPUs (AMD EPYC).", "Our DFT code, r²SCAN+SOC single point with band energies (56 atoms, 8 k-points, with a search for the band edges over many further k-points): 56 s on 16 vCPUs (AMD EPYC).", "Our DFT code, PBE-based global hybrid+SOC single point with band energies (56 atoms, 6 k-points, bands at 1 k-point): 20 min on 32 vCPUs (AMD EPYC)."]}}